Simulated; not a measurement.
{"formula": "TlCl", "space_group": "Pm-3m", "property": "the cohesive energy, and the share of it that comes from correlation", "method": {"name": "AFQMC on cohesion, starting from the crystal as relaxed in r²SCAN+rVV10", "program": "Our DFT code; VASP 6.6.1", "as_run": ["Our DFT code calculated the energy by auxiliary-field quantum Monte Carlo (AFQMC) for the structure that r²SCAN+rVV10 relaxed, in a supercell of 4 atoms at one k-point, with a basis made from PBEsol's orbitals. VASP carried it to the infinite crystal by the random-phase approximation (RPA) on Hartree–Fock orbitals."], "by_quantity": ["cohesive energy: AFQMC"], "in_general": "Auxiliary-field quantum Monte Carlo (AFQMC), without a constraint, in a supercell of up to 168 electrons, carried to the infinite crystal by Hartree–Fock and the random-phase approximation (RPA). It leaves out vibrations and spin–orbit coupling. Our DFT code does the random walk, with harder atomic datasets than a ground state's, at their own cutoff. VASP gives Hartree–Fock and the RPA. Our own scripts choose the supercells, extrapolate in the basis and the k-mesh, and add the parts.", "caveats": ["The error is judged from tests against measurements, the walk's noise and the supercell's shape."]}, "notes": ["Our DFT code calculated the energy by auxiliary-field quantum Monte Carlo (AFQMC) for the structure that r²SCAN+rVV10 relaxed, in a supercell of 4 atoms at one k-point, with a basis made from PBEsol's orbitals. VASP carried it to the infinite crystal by the random-phase approximation (RPA) on Hartree–Fock orbitals.", "All of these leave out spin–orbit coupling, which lowers a free atom of Tl. That would make a measured cohesive energy lower by up to 0.32 eV per atom, which the error doesn't include.", "The error is judged from tests against measurements, the walk's noise and the supercell's shape. Much of it cancels between two forms of one formula, whose corrections have differed by about 0.02 eV per atom in our runs. The walk had 130 orbitals, and was carried to a complete basis by walking with more for each electron in a cell of 2 atoms."], "caution": "Some of these results are doubtful; see the notes after them.", "structure": {"cell": {"a": 3.794}, "sites": [["Tl", "1a", 0, 0, 0], ["Cl", "1b", 0.5, 0.5, 0.5]], "relaxed_in": "r²SCAN+rVV10", "starting_structure": "a measured one from the Crystallography Open Database"}, "values": {"cohesive_energy_by_AFQMC_in_eV_per_atom": 3.01, "correction_by_AFQMC_to_the_cohesive_energy_in_eV_per_atom": -0.04, "share_of_the_cohesive_energy_that_comes_from_correlation_in_%": 42}, "notes_on_the_results": {"notes": ["Cohesive energy by AFQMC: 3.01 ± 0.07 eV per atom, from free atoms that are calculated in the same way, without zero-point motion.", "r²SCAN+rVV10 itself gives 3.05 eV per atom, so the correction by AFQMC is −0.04 ± 0.07.", "That correction is no more than its error, so it doesn't settle whether the two methods disagree.", "On the same structure, Hartree–Fock gives 1.73 eV per atom, and with the RPA's correlation on its orbitals it gives 2.77. The walk adds 0.24 to that, since the RPA overstates the free atoms' correlation more than the crystal's. So correlation gives 42 ± 1% of the cohesive energy."], "on_the_method": {"uncertainty_of_the_calculation": {"cohesive energy": "0.07 eV per atom"}}}, "run_times": {"this_calculation": ["Our DFT code, PBEsol ground state (2 atoms, 4×4×4 k-mesh): 2 s on 4 vCPUs (Intel Xeon).", "Our DFT code, free-projection AFQMC energy with its PBEsol orbitals, 4 runs (1 k-point): from 76 s (2 atoms, 20 correlated electrons, 65 orbitals, statistical error of 1.2 meV per atom) to 13 min (2 atoms, 20 correlated electrons, 230 orbitals, statistical error of 2.0 meV per atom) on 16 vCPUs (Intel Xeon), summing to 25 min."]}}